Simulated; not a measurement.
{"material": "rock-salt CaO with 4 Ba for Ca in 16 formula units, with its cations in a quasi-random order, stress-free", "wanted": "its energy against competing phases", "series": ["rock-salt MO with 4 Ba for M in 16 formula units, with its cations in a quasi-random order, stress-free: M changes", "rock-salt CaO with 4 M for Ca in 16 formula units, with its cations in a quasi-random order, stress-free: M changes", "rock-salt CaO with n times 1 Ba for Ca, with its cations in a quasi-random order, stress-free: the share changes"], "method": "Plane-wave PAW DFT in VASP 6.6.1 (a patched build, r10), at 0 K and without spin, in a neutral periodic cell, Ca₁₂Ba₄O₁₆. It has a cutoff of 600 eV, mostly the GW potentials, a correction for Pulay stress, and 16 k-points, moved a quarter of a step off Γ. Its cations' order is the one in that cell whose pair correlations are nearest to a random alloy's. The learned potential PET-MAD searched for distortions from 34 shaken starts, and PBEsol relaxed its lowest 2 minima and went on from the lowest. As the cell repeats, its added Ba atoms form endless rows of sites under 4 Å apart. Each functional relaxed the atoms and the lattice itself, and went on downhill wherever a vibration at Γ was unstable, alone or with a strain, whose stiffness was taken from the learned potential. So only distortions with this cell's period were tried. Each other phase has its own search and relaxations, in a cell and on a k-mesh of its own. HSE06's energies are for the r²SCAN+rVV10 structures, as PBEsol's on a fine k-mesh plus the hybrid's change from it on a coarse one.", "definitions": "A formula unit is that of the undoped host, CaO, with its share of any added or missing atoms. Energies have no zero-point or thermal part, and no surfaces. A cell's framework is the bonds of the cations on Ca's sites, up to 1.3 times each one's mean length. The cell counts as its phase while it keeps most of the ideal framework's bonds, gains few others, and keeps roughly its shape, so it may be tilted, distorted, or rebuilt around a dopant. Coordinations are Hoppe's effective ones. Other compounds of these elements, which weren't tried, may lie lower.", "known_errors": ["Against measurements, where the first method is judged by marks that were set beforehand.", "Whether (Be,Mg)O films grow as rock salt or as wurtzite, in r²SCAN+rVV10, PBEsol, the LDA and HSE06: it's right in 2, 2, 2 and 2 of 2 (mark 100%). That passes.", "No energy of splitting has a check against measurements.", "In four cases, finer k-meshes moved these energies by up to 1.5 meV per formula unit (6% of that difference), and HSE06's by up to 4 meV (1% of that one).", "A doped cell is one arrangement, and not an average over them. So the arrangement, and the cell's shape, can decide the sign of a change, and of a trend with the share.", "The learned potential slightly favours polar forms. Of the first 135 cells that were searched again from another seed, two ended lower, by 1 and 4 meV per formula unit. "], "a_formula_unit_could_split_into": {"rock-salt CaO": 0.75, "rock-salt BaO": 0.25}, "its energy over the compounds into which it could split, in meV per formula unit": {"r²SCAN+rVV10": 192.8, "PBEsol": 171.7, "LDA": 185.0, "HSE06": 184.3, "methods_agree_on_the_sign": "yes"}, "each_phase_in_r²SCAN+rVV10": {"rock-salt": {"space_group": "P1", "a_b_c_A": [4.987, 5.026, 4.953], "volume_per_formula_unit_A3": 31.03, "mean_bond_A_and_coordination": {"Ba": [2.624, 5.8], "Ca": [2.421, 5.6]}, "framework's_bonds": {"ideal": 96, "lost": 0, "new": 0}, "largest_shift_from_an_ideal_site_A": 0.4, "HSE06_gap_eV": 4.28}, "rock-salt CaO": {"space_group": "Fm-3m", "a_b_c_A": [4.777, 4.777, 4.777], "volume_per_formula_unit_A3": 27.25, "mean_bond_A_and_coordination": {"Ca": [2.388, 6.0]}, "framework's_bonds": {"ideal": 48, "lost": 0, "new": 0}, "largest_shift_from_an_ideal_site_A": 0.0, "HSE06_gap_eV": 5.34}, "rock-salt BaO": {"space_group": "Fm-3m", "a_b_c_A": [5.521, 5.521, 5.521], "volume_per_formula_unit_A3": 42.08, "mean_bond_A_and_coordination": {"Ba": [2.761, 6.0]}, "framework's_bonds": {"ideal": 48, "lost": 0, "new": 0}, "largest_shift_from_an_ideal_site_A": 0.0, "HSE06_gap_eV": 3.31}}, "run_times": ["a search with the learned potential PET-MAD, 3 runs (16 to 32 atoms): 34 to 118 s each on 16 vCPUs (AMD EPYC).", "PBEsol relaxation in VASP, 3 runs (32 atoms): 380 to 740 s each on 32 vCPUs (AMD EPYC).", "PBEsol forces on displaced atoms in VASP, 14 runs (32 atoms): 926 to 2,168 s each on 32 vCPUs (AMD EPYC, Intel Xeon).", "r²SCAN+rVV10 relaxation in VASP, 2 runs (32 atoms): 1,135 to 1,231 s each on 32 vCPUs (AMD EPYC).", "PBEsol permittivity and Born charges by perturbation theory in VASP, 2 runs (32 atoms): 1,057 to 1,169 s each on 32 vCPUs (AMD EPYC, Intel Xeon).", "r²SCAN+rVV10 forces on displaced atoms in VASP, 10 runs (32 atoms): 594 to 1,424 s each on 32 vCPUs (AMD EPYC, Intel Xeon).", "r²SCAN+rVV10 relaxation under constant forces in VASP, 2 runs (32 atoms): 1,347 to 1,458 s each on 32 vCPUs (AMD EPYC).", "r²SCAN+rVV10 levels on a fine mesh in VASP (32 atoms): 527 s on 32 vCPUs (Intel Xeon).", "PBEsol relaxation under constant forces in VASP, 2 runs (32 atoms): 323 to 345 s each on 32 vCPUs (AMD EPYC, Intel Xeon).", "PBEsol levels on a fine mesh in VASP, 2 runs (32 atoms): 399 to 417 s each on 32 vCPUs (AMD EPYC).", "LDA relaxation in VASP (32 atoms): 330 s on 32 vCPUs (Intel Xeon).", "LDA forces on displaced atoms in VASP, 4 runs (32 atoms): 489 to 1,487 s each on 32 vCPUs (AMD EPYC, Intel Xeon).", "LDA permittivity and Born charges by perturbation theory in VASP (32 atoms): 1,065 s on 32 vCPUs (AMD EPYC).", "LDA relaxation under constant forces in VASP, 2 runs (32 atoms): 364 to 374 s each on 32 vCPUs (AMD EPYC).", "LDA levels on a fine mesh in VASP (32 atoms): 371 s on 32 vCPUs (Intel Xeon).", "HSE06 single point in VASP, 3 runs (16 to 32 atoms): 238 to 2,678 s each on 32 vCPUs (AMD EPYC, Intel Xeon).", "dielectric-dependent hybrid single point in VASP (32 atoms): 1,769 s on 32 vCPUs (Intel Xeon).", "PBEsol relaxation in VASP, 4 runs (16 atoms): 96 to 214 s each on 16 vCPUs (AMD EPYC).", "PBEsol forces on displaced atoms in VASP, 2 runs (16 atoms): 248 to 486 s each on 16 vCPUs (AMD EPYC).", "r²SCAN+rVV10 relaxation in VASP, 2 runs (16 atoms): 951 to 1,218 s each on 16 vCPUs (AMD EPYC).", "PBEsol permittivity and Born charges by perturbation theory in VASP, 2 runs (16 atoms): 528 to 1,070 s each on 16 vCPUs (AMD EPYC).", "r²SCAN+rVV10 forces on displaced atoms in VASP, 3 runs (16 atoms): 663 to 1,448 s each on 16 vCPUs (AMD EPYC).", "LDA relaxation in VASP, 2 runs (16 atoms): 184 to 287 s each on 16 vCPUs (AMD EPYC).", "LDA forces on displaced atoms in VASP, 2 runs (16 atoms): 131 to 439 s each on 16 vCPUs (AMD EPYC).", "PBEsol levels on a fine mesh in VASP, 2 runs (16 atoms): 185 to 188 s each on 16 vCPUs (AMD EPYC)."]}